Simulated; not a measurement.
{"material": "amorphous C₈₁H₁₉ at 3.217 g/cm³", "family": "covalent amorphous films", "design": {"base": "C", "second": "H", "second_percent": 19, "third": null, "third_percent": 0, "fourth": null, "fourth_percent": 0, "packing": 105}, "nominal_atomic_percent": {"C": 81.0, "H": 19.0}, "method": "One cell of this glass, which learned potentials quenched from the melt and DFT then relaxed. One cell's values scatter about the glass's. Springs hindered gas molecules from forming while it was hot, and where there is Si they also hinder any O from bonding to C or H. The density is an input. So fast a quench leaves far more dangling bonds than a real film has, and the composition may really crystallise or unmix. VASP then calculated the cells in r²SCAN+rVV10 at one k-point, without spin. A cell counts as relaxed if no force is over 0.15 eV/Å. A learned potential proposes how the ions follow a strain or a field, and directions in which it slides are pinned. That can leave one cell's modulus a fifth too high. The moduli are Voigt's averages, an upper bound. Neighbours are counted within 0.4 Å of the sum of their covalent radii but not across four-membered rings, and their means are over the atoms other than hydrogen. The mean bond length averages each kind of bond's median, and leaves out bonds to hydrogen. The formation energy is from the elements' crystals and molecules, whose runs had their own cutoff and k-meshes, with no correction. The electrons' responses are plain r²SCAN's. The spectrum is of independent electrons on a finer mesh, with the empty bands raised by HSE06's shift. The index is at 633 nm, from ε∞ in a finite field, with that spectrum's dispersion. A defect's absorption can pull a cell's index below √ε∞.", "check_against_measurements": {"summary": "Against measurements on deposited films, at their measured densities, this method's mean error, and its root-mean-square error in a change, were: Young's modulus 15% high and 31% (9 cases, and 4 with no value); index 31% high and 76% (10 cases, and 7 with no value); dielectric constant κ 4% low and 23% (13 cases, and 1 with no value). Over amorphous materials of all sorts, they were 1% high and 2% for 50 bond lengths, and 1% high and 13% for 53 coordination numbers. The index did no better than predicting no change. No formation energy or thermal conductivity was compared.", "properties": {"Young's modulus": {"bar": "missed, with an error in a change of 31%, against a bar of 22% and 143% for predicting no change", "least_change_taken_as_resolved": "37%"}, "dielectric constant κ": {"bar": "missed, with an error in a change of 23%, against a bar of 15% and 40% for predicting no change", "least_change_taken_as_resolved": "27%"}, "mean bond length": {"bar": "missed, with an error in a change of 2.7% among films, against a bar of 2% and 22% for predicting no change", "least_change_taken_as_resolved": "4%"}, "mean coordination number": {"bar": "missed, with an error in a change of 13% (15% among films), against a bar of 10% and 69% for predicting no change", "least_change_taken_as_resolved": "17%"}}, "failed": {"refractive index": "an error in a change of 76%, against a bar of 3.5% and 18% for predicting no change"}}, "atoms_in_the_cell": {"C": 93, "H": 22}, "density_g_per_cm3": 3.217, "youngs_modulus_gpa": 807.444, "mean_coordination": 3.828, "mean_bond_length_angstrom": 1.5, "formation_energy_ev_per_atom": 0.513, "pressure_gpa": 42.571, "bulk_modulus_gpa": 441.661, "shear_modulus_gpa": 337.758, "hse06_gap_between_levels_at_gamma_ev": 0.79, "failures": ["It gave no response to a field. Its gap in r²SCAN is under 0.25 eV, which is too narrow for a finite field."], "structure_from_the_learned_potential": {"cubic_cell_side_angstrom": 8.378, "positions_angstrom": {"C": [[0.117, 5.782, 2.796], [4.93, 2.895, 7.009], [7.977, 6.049, 6.561], [5.841, 0.711, 7.042], [2.633, 1.521, 4.517], [1.31, 1.934, 4.06], [3.04, 2.25, 5.781], [1.122, 1.005, 6.436], [2.441, 3.912, 3.341], [4.477, 2.408, 5.644], [2.618, 0.023, 4.872], [1.47, 7.923, 1.012], [2.14, 6.134, 3.916], [4.421, 7.053, 7.226], [2.61, 3.698, 5.761], [3.837, 5.533, 0.578], [2.427, 5.242, 2.655], [4.495, 7.583, 1.47], [7.112, 4.84, 6.808], [4.004, 8.277, 5.399], [6.342, 7.931, 4.466], [5.794, 5.164, 7.425], [5.753, 6.915, 2.086], [5.728, 5.555, 4.348], [0.043, 0.602, 7.374], [7.411, 0.484, 1.035], [6.793, 4.181, 5.668], [7.479, 6.649, 0.38], [2.16, 7.603, 3.664], [0.775, 1.028, 3.016], [5.385, 5.129, 0.421], [5.342, 3.712, 0.871], [0.718, 8.038, 3.538], [5.021, 1.209, 2.681], [1.505, 8.093, 5.827], [3.812, 5.276, 2.037], [5.405, 4.478, 5.372], [5.431, 3.48, 3.335], [4.501, 6.43, 4.027], [0.666, 4.706, 0.872], [7.08, 7.03, 7.327], [3.267, 4.227, 4.548], [7.076, 2.391, 8.163], [1.19, 5.356, 1.924], [4.126, 1.336, 0.425], [0.259, 7.817, 4.972], [2.873, 4.673, 8.153], [4.632, 3.91, 2.166], [1.57, 0.935, 1.675], [1.343, 4.799, 7.964], [3.32, 5.801, 4.748], [4.326, 2.766, 0.072], [6.764, 7.369, 3.137], [0.939, 3.542, 7.287], [7.755, 4.164, 1.254], [6.798, 3.377, 0.687], [6.416, 5.96, 1.254], [1.031, 5.9, 6.984], [8.104, 1.439, 0.143], [2.02, 7.022, 6.869], [4.466, 6.482, 2.577], [7.569, 1.685, 5.125], [3.807, 6.967, 0.241], [4.828, 4.378, 6.699], [0.483, 4.16, 4.592], [8.12, 6.423, 5.071], [0.622, 2.0, 5.401], [7.448, 4.085, 4.527], [2.383, 1.587, 7.015], [2.516, 7.741, 8.206], [7.133, 0.032, 6.801], [3.354, 4.719, 6.782], [3.302, 0.653, 7.732], [2.949, 3.305, 0.263], [8.182, 7.256, 2.647], [4.568, 0.633, 1.482], [6.512, 4.495, 3.465], [1.849, 2.541, 7.998], [6.053, 2.022, 7.323], [5.89, 2.192, 2.856], [7.244, 5.046, 2.277], [0.676, 5.608, 4.226], [1.003, 1.938, 0.721], [1.085, 3.473, 5.815], [5.732, 6.524, 6.976], [4.627, 3.533, 4.61], [8.258, 7.651, 1.197], [7.378, 0.229, 5.298], [4.418, 0.122, 6.803], [4.907, 7.762, 4.593], [6.791, 6.536, 4.428], [1.147, 3.331, 3.576], [3.289, 6.192, 6.32]], "H": [[7.257, 1.973, 4.13], [8.158, 5.859, 0.198], [0.48, 8.099, 7.78], [2.689, 3.284, 1.298], [1.845, 7.143, 1.648], [8.277, 3.333, 7.52], [0.788, 2.777, 1.341], [2.78, 7.847, 2.83], [3.971, 3.085, 2.106], [2.596, 1.168, 1.895], [6.663, 2.349, 2.133], [4.522, 0.762, 3.515], [5.78, 6.534, 5.917], [6.909, 2.207, 5.778], [0.534, 3.325, 2.694], [8.185, 1.422, 2.8], [5.05, 1.577, 5.298], [1.355, 5.384, 6.096], [3.376, 1.681, 3.757], [6.479, 0.225, 0.557], [2.902, 3.151, 2.774], [7.116, 0.869, 1.971]]}}, "structure_relaxed_by_dft": {"cubic_cell_side_angstrom": 8.378, "positions_angstrom": {"C": [[0.124, 5.77, 2.803], [4.93, 2.899, 7.006], [7.975, 6.069, 6.551], [5.826, 0.709, 7.055], [2.622, 1.518, 4.529], [1.3, 1.93, 4.073], [3.033, 2.246, 5.792], [1.118, 0.999, 6.447], [2.441, 3.91, 3.34], [4.474, 2.396, 5.642], [2.614, 0.017, 4.878], [1.483, 7.926, 1.026], [2.151, 6.13, 3.909], [4.41, 7.047, 7.214], [2.612, 3.695, 5.766], [3.843, 5.523, 0.572], [2.439, 5.241, 2.653], [4.488, 7.565, 1.474], [7.15, 4.832, 6.831], [4.001, 8.277, 5.393], [6.347, 7.935, 4.465], [5.798, 5.17, 7.417], [5.759, 6.901, 2.084], [5.737, 5.553, 4.347], [0.036, 0.596, 7.382], [7.42, 0.462, 1.053], [6.798, 4.162, 5.683], [7.479, 6.65, 0.366], [2.171, 7.606, 3.669], [0.771, 1.03, 3.023], [5.381, 5.124, 0.413], [5.345, 3.705, 0.862], [0.726, 8.036, 3.532], [5.046, 1.22, 2.658], [1.502, 8.092, 5.829], [3.82, 5.262, 2.032], [5.415, 4.47, 5.372], [5.435, 3.466, 3.335], [4.507, 6.432, 4.023], [0.681, 4.691, 0.875], [7.066, 7.04, 7.313], [3.268, 4.223, 4.551], [7.078, 2.378, 8.167], [1.192, 5.34, 1.926], [4.161, 1.318, 0.415], [0.26, 7.817, 4.968], [2.882, 4.667, 8.151], [4.631, 3.899, 2.161], [1.566, 0.945, 1.687], [1.353, 4.805, 7.97], [3.323, 5.797, 4.751], [4.331, 2.758, 0.057], [6.773, 7.363, 3.128], [0.923, 3.556, 7.289], [7.749, 4.173, 1.225], [6.794, 3.371, 0.676], [6.425, 5.95, 1.243], [1.029, 5.913, 6.992], [8.098, 1.422, 0.165], [2.022, 7.029, 6.868], [4.47, 6.469, 2.573], [7.565, 1.701, 5.137], [3.804, 6.962, 0.237], [4.829, 4.378, 6.697], [0.49, 4.167, 4.6], [8.126, 6.43, 5.071], [0.618, 2.007, 5.417], [7.449, 4.071, 4.53], [2.373, 1.585, 7.024], [2.52, 7.743, 8.21], [7.122, 0.044, 6.802], [3.355, 4.719, 6.78], [3.306, 0.649, 7.733], [2.95, 3.295, 0.263], [8.203, 7.248, 2.639], [4.598, 0.612, 1.477], [6.509, 4.493, 3.46], [1.833, 2.539, 8.005], [6.062, 2.028, 7.319], [5.921, 2.195, 2.841], [7.248, 5.048, 2.27], [0.68, 5.607, 4.225], [0.992, 1.94, 0.728], [1.084, 3.474, 5.821], [5.723, 6.526, 6.97], [4.63, 3.523, 4.608], [8.281, 7.636, 1.192], [7.381, 0.243, 5.282], [4.414, 0.123, 6.794], [4.904, 7.762, 4.574], [6.796, 6.546, 4.419], [1.143, 3.332, 3.584], [3.29, 6.207, 6.324]], "H": [[7.23, 2.029, 4.149], [8.115, 5.85, 0.142], [0.467, 8.089, 7.774], [2.686, 3.304, 1.299], [1.892, 7.181, 1.679], [8.249, 3.357, 7.519], [0.76, 2.79, 1.336], [2.809, 7.866, 2.852], [3.972, 3.076, 2.112], [2.594, 1.194, 1.904], [6.694, 2.345, 2.115], [4.461, 0.898, 3.496], [5.741, 6.54, 5.916], [6.884, 2.191, 5.801], [0.535, 3.329, 2.7], [8.17, 1.418, 2.822], [5.057, 1.574, 5.281], [1.356, 5.392, 6.114], [3.35, 1.717, 3.768], [6.496, 0.194, 0.565], [2.893, 3.134, 2.784], [7.107, 0.83, 1.992]]}}, "run_times": ["melt and quenches on learned NEPs in LAMMPS, and an anneal on PET-MAD-S 1.6, 6 runs (115 to 116 atoms): 7,447 to 7,952 s each on 4 vCPUs (AMD EPYC).", "r²SCAN+rVV10 relaxation in VASP, 6 runs (115 to 116 atoms): 227 to 827 s each on 16 vCPUs (AMD EPYC, Intel Xeon).", "r²SCAN response to a field in VASP, 2 runs (116 atoms): 429 to 1,479 s each on 16 vCPUs (AMD EPYC, Intel Xeon).", "r²SCAN+rVV10 force constants in VASP, 2 runs (116 atoms): 300 to 527 s each on 16 vCPUs (Intel Xeon).", "r²SCAN+rVV10 elastic constants in VASP, 6 runs (115 to 116 atoms): 361 to 1,569 s each on 16 vCPUs (AMD EPYC, Intel Xeon).", "HSE06 levels in VASP, 4 runs (115 to 116 atoms): 45 to 233 s each on 16 vCPUs (AMD EPYC, Intel Xeon).", "r²SCAN optical spectrum in VASP, 4 runs (115 to 116 atoms): 234 to 422 s each on 16 vCPUs (AMD EPYC, Intel Xeon).", "r²SCAN response to a field in VASP, with no result, 2 runs: 42 to 53 s each on 16 vCPUs (AMD EPYC)."]}